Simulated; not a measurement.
{"material": "amorphous Si₈₇Al₁₃ oxynitride with 76% N", "family": "silicate glasses and oxynitrides", "design": {"base": "Si", "second": "Al", "second_percent": 13, "third": null, "third_percent": 0, "fourth": null, "fourth_percent": 0, "nitrogen": 76}, "nominal_atomic_percent": {"Al": 5.41, "N": 44.36, "O": 14.01, "Si": 36.22}, "method": "One cell of this glass, which learned potentials quenched from the melt and DFT then relaxed. One cell's values scatter about the glass's. Springs kept the hot anions from pairing. So fast a quench leaves more disorder than a real glass has, and the composition may really crystallise or unmix. VASP then calculated the cells in r²SCAN+rVV10 at one k-point, without spin. A cell counts as relaxed if no force is over 0.15 eV/Å. A learned potential proposes how the ions follow a strain or a field, and directions in which it slides are pinned. That can leave one cell's modulus a fifth too high. The moduli are Voigt's averages, an upper bound. Neighbours are counted within 1.32 times the cation's usual distance to its three nearest anions, and their means are over the cations. The mean bond length averages each kind of bond's median. The formation energy is from the elements' crystals and molecules, whose runs had their own cutoff and k-meshes, with no correction. The electrons' responses are plain r²SCAN's. The spectrum is of independent electrons on a finer mesh, with the empty bands raised by HSE06's shift. Tauc's line is fitted where α is 30,000 to 200,000 per cm, and no gap is given where it ends well below the cells' lowest transitions. The index is at 633 nm, from ε∞ in a finite field, with that spectrum's dispersion.", "check_against_measurements": {"summary": "Against measurements on dense films and bulk glasses of oxides and oxynitrides, this method's mean error, and its root-mean-square error in a change, were: density 1% low and 5% (45 cases); Young's modulus 18% low and 21% (29 cases); index 1% high and 3% (34 cases); dielectric constant κ 3% low and 37% (76 cases); Tauc gap 13% low and 23% (31 cases, and 1 with no value). Over amorphous materials of all sorts, they were 1% high and 2% for 50 bond lengths, and 1% high and 13% for 53 coordination numbers. No formation energy or thermal conductivity was compared.", "properties": {"density": {"bar": "met", "least_change_taken_as_resolved": "12%"}, "Young's modulus": {"bar": "missed, with an error in a change of 21% (23% among films), against a bar of 11% and 64% for predicting no change", "least_change_taken_as_resolved": "26%"}, "refractive index": {"bar": "missed, with an error in a change of 4.1% among films, against a bar of 3.5% and 19% for predicting no change", "least_change_taken_as_resolved": "7%"}, "dielectric constant κ": {"bar": "missed, with an error in a change of 37% (45% among films), against a bar of 15% and 90% for predicting no change", "least_change_taken_as_resolved": "57%"}, "Tauc gap": {"bar": "missed, with an error in a change of 23%, against a bar of 9% and 39% for predicting no change", "least_change_taken_as_resolved": "26%"}, "mean bond length": {"bar": "missed, with an error in a change of 2.7% among films, against a bar of 2% and 22% for predicting no change", "least_change_taken_as_resolved": "4%"}, "mean coordination number": {"bar": "missed, with an error in a change of 13% (15% among films), against a bar of 10% and 69% for predicting no change", "least_change_taken_as_resolved": "17%"}}}, "atoms_in_the_cell": {"Al": 5, "N": 45, "O": 14, "Si": 37}, "density_g_per_cm3": 3.074, "youngs_modulus_gpa": 223.923, "mean_coordination": 4.095, "mean_bond_length_angstrom": 1.741, "formation_energy_ev_per_atom": -1.473, "static_dielectric_constant": 9.246, "refractive_index": 1.966, "tauc_gap_ev": 4.807, "bulk_modulus_gpa": 161.693, "shear_modulus_gpa": 88.215, "electronic_dielectric_constant": 3.766, "hse06_gap_between_levels_at_gamma_ev": 4.028, "failures": [], "structure_from_the_learned_potential": {"cubic_cell_side_angstrom": 10.324, "positions_angstrom": {"Al": [[6.276, 5.827, 7.73], [0.18, 4.874, 7.128], [5.539, 0.477, 0.318], [2.864, 1.321, 9.138], [2.587, 8.385, 6.785]], "N": [[8.491, 3.257, 5.257], [5.266, 5.218, 3.982], [8.626, 1.924, 3.184], [3.612, 7.906, 0.13], [8.56, 8.16, 5.499], [0.969, 2.488, 2.532], [8.978, 0.379, 5.335], [5.63, 8.308, 4.22], [3.114, 7.013, 5.591], [6.579, 6.466, 1.427], [6.611, 4.458, 6.563], [9.439, 5.978, 10.292], [7.769, 6.419, 4.04], [9.502, 0.541, 1.098], [2.503, 1.869, 7.161], [10.277, 0.675, 7.682], [10.071, 8.701, 9.355], [5.132, 1.964, 9.036], [10.127, 5.366, 2.751], [2.299, 9.766, 8.681], [6.862, 1.498, 1.212], [3.403, 9.539, 5.677], [3.276, 1.706, 4.449], [6.36, 7.436, 6.837], [7.382, 7.623, 9.346], [7.757, 9.716, 3.163], [2.38, 4.83, 3.751], [5.923, 3.914, 0.442], [3.189, 3.643, 9.002], [7.546, 1.725, 7.427], [5.953, 2.632, 4.455], [5.171, 5.424, 9.07], [1.907, 4.762, 6.671], [0.71, 2.025, 5.113], [0.178, 6.126, 5.376], [10.228, 8.253, 3.533], [4.002, 5.663, 1.556], [3.01, 8.149, 3.023], [7.377, 4.105, 2.557], [6.108, 9.192, 1.195], [0.792, 8.488, 6.846], [1.387, 4.555, 0.992], [9.038, 3.162, 0.46], [1.346, 2.07, 10.095], [1.355, 9.428, 1.11]], "O": [[8.794, 8.28, 1.116], [1.389, 10.311, 3.577], [0.531, 4.431, 8.943], [10.034, 3.139, 7.14], [8.128, 9.446, 7.612], [8.303, 4.36, 8.328], [3.715, 0.38, 0.216], [9.462, 6.593, 7.695], [5.906, 9.916, 8.53], [1.423, 7.011, 1.501], [5.103, 0.438, 3.029], [5.045, 1.083, 6.492], [4.213, 3.812, 6.235], [4.164, 3.107, 2.489]], "Si": [[1.732, 3.705, 9.913], [3.127, 7.159, 1.514], [3.542, 0.87, 5.923], [7.51, 3.039, 3.849], [9.576, 6.542, 3.877], [1.681, 1.546, 3.808], [6.953, 7.534, 5.177], [0.765, 1.904, 6.813], [6.82, 8.594, 8.032], [1.423, 8.884, 2.785], [6.083, 9.423, 2.927], [8.118, 0.723, 2.097], [1.139, 4.196, 2.683], [2.045, 5.722, 5.255], [9.116, 7.29, 9.242], [5.523, 4.081, 5.321], [10.032, 9.328, 0.628], [7.296, 3.154, 1.111], [7.169, 7.947, 0.761], [2.753, 9.296, 0.001], [9.305, 4.366, 9.643], [6.727, 5.614, 2.952], [8.996, 9.31, 4.309], [4.951, 3.654, 9.384], [0.674, 9.527, 8.182], [3.843, 8.241, 4.559], [9.398, 1.899, 4.687], [9.912, 7.487, 6.319], [3.949, 4.692, 2.962], [8.701, 0.488, 7.011], [7.925, 3.377, 6.903], [4.688, 1.935, 3.528], [2.984, 3.623, 7.236], [5.952, 1.158, 7.82], [0.32, 5.884, 1.189], [0.092, 2.013, 0.966], [5.408, 5.589, 0.481]]}}, "structure_relaxed_by_dft": {"cubic_cell_side_angstrom": 10.309, "positions_angstrom": {"Al": [[6.199, 5.843, 7.683], [0.166, 4.881, 7.122], [5.555, 0.425, 0.282], [2.892, 1.326, 9.124], [2.602, 8.383, 6.798]], "N": [[8.472, 3.25, 5.244], [5.254, 5.212, 3.98], [8.612, 1.91, 3.175], [3.625, 7.876, 0.118], [8.558, 8.126, 5.484], [0.966, 2.48, 2.526], [8.959, 0.382, 5.343], [5.617, 8.301, 4.214], [3.113, 7.008, 5.597], [6.578, 6.447, 1.423], [6.617, 4.483, 6.54], [9.423, 5.961, 10.275], [7.749, 6.403, 4.037], [9.5, 0.53, 1.093], [2.511, 1.867, 7.158], [10.266, 0.679, 7.686], [10.063, 8.685, 9.34], [5.057, 1.977, 8.996], [10.11, 5.372, 2.755], [2.32, 9.728, 8.64], [6.852, 1.478, 1.179], [3.386, 9.53, 5.659], [3.269, 1.711, 4.447], [6.329, 7.462, 6.83], [7.378, 7.626, 9.343], [7.754, 9.7, 3.156], [2.371, 4.824, 3.752], [5.926, 3.907, 0.41], [3.172, 3.686, 8.984], [7.531, 1.739, 7.442], [5.936, 2.626, 4.465], [5.148, 5.434, 9.049], [1.896, 4.756, 6.661], [0.713, 2.026, 5.112], [0.18, 6.112, 5.374], [10.214, 8.242, 3.522], [3.992, 5.647, 1.549], [2.995, 8.127, 3.022], [7.343, 4.077, 2.548], [6.104, 9.167, 1.2], [0.801, 8.472, 6.831], [1.367, 4.543, 0.997], [9.026, 3.141, 0.452], [1.363, 2.065, 10.073], [1.376, 9.417, 1.095]], "O": [[8.796, 8.246, 1.117], [1.358, 10.302, 3.571], [0.529, 4.421, 8.928], [10.007, 3.134, 7.124], [8.106, 9.432, 7.585], [8.296, 4.353, 8.316], [3.732, 0.36, 0.208], [9.453, 6.582, 7.687], [5.928, 9.934, 8.599], [1.425, 7.006, 1.466], [5.098, 0.437, 3.036], [5.054, 1.031, 6.489], [4.214, 3.797, 6.243], [4.162, 3.103, 2.48]], "Si": [[1.727, 3.706, 9.901], [3.127, 7.146, 1.509], [3.541, 0.867, 5.915], [7.49, 3.016, 3.842], [9.55, 6.543, 3.883], [1.678, 1.548, 3.806], [6.93, 7.529, 5.164], [0.768, 1.905, 6.811], [6.809, 8.592, 8.042], [1.419, 8.876, 2.78], [6.073, 9.409, 2.925], [8.106, 0.714, 2.078], [1.125, 4.188, 2.686], [2.042, 5.718, 5.254], [9.102, 7.278, 9.233], [5.513, 4.083, 5.319], [10.033, 9.307, 0.627], [7.284, 3.137, 1.09], [7.167, 7.929, 0.77], [2.765, 9.268, 10.292], [9.288, 4.354, 9.63], [6.716, 5.595, 2.947], [8.985, 9.3, 4.311], [4.925, 3.664, 9.358], [0.678, 9.51, 8.165], [3.833, 8.234, 4.557], [9.386, 1.898, 4.681], [9.905, 7.477, 6.309], [3.938, 4.687, 2.959], [8.686, 0.5, 7.02], [7.919, 3.389, 6.894], [4.679, 1.933, 3.526], [2.972, 3.629, 7.229], [5.942, 1.175, 7.824], [0.312, 5.879, 1.191], [0.105, 2.003, 0.959], [5.397, 5.59, 0.473]]}}, "run_times": ["melt and quench on the learned potential PET-MAD-S 1.6 (with VASP's single points, to correct its pressure), 6 runs (101 to 103 atoms): 3,566 to 6,379 s each on 4 vCPUs (AMD EPYC).", "r²SCAN+rVV10 relaxation in VASP, 6 runs (101 to 103 atoms): 154 to 390 s each on 16 vCPUs (AMD EPYC, Intel Xeon).", "r²SCAN response to a field in VASP, 4 runs (101 to 103 atoms): 446 to 897 s each on 16 vCPUs (AMD EPYC, Intel Xeon).", "r²SCAN+rVV10 force constants in VASP, 4 runs (101 to 103 atoms): 483 to 638 s each on 16 vCPUs (AMD EPYC).", "r²SCAN+rVV10 elastic constants in VASP, 6 runs (101 to 103 atoms): 536 to 783 s each on 16 vCPUs (AMD EPYC, Intel Xeon).", "HSE06 levels in VASP, 4 runs (101 to 103 atoms): 85 to 126 s each on 16 vCPUs (AMD EPYC, Intel Xeon).", "r²SCAN optical spectrum in VASP, 4 runs (101 to 103 atoms): 316 to 543 s each on 16 vCPUs (AMD EPYC, Intel Xeon)."]}